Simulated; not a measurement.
{"film": "amorphous In–Ga–Zn oxide (In:Ga:Zn = 2:2:1)", "defect": "one added H", "method": "Plane-wave PAW DFT in VASP 6.6.1, with the potentials In_d, Ga_d_GW, Zn, O and H, at 450 eV, in a periodic amorphous cell of about 72 metal atoms, made self-consistent at the one k-point (¼, ¼, ¼). Each run begins with a rough one in PBEsol, which in a charged cell gives a BRMIX warning, as it starts from neutral atoms. Every run is a single point at a structure that r²SCAN relaxed in our DFT code, in a cell that a learned potential had quenched. A defect's structure is a minimum from a search about one site. It needn't be the lowest there, nor its charge the stable one. The cell has one defect for about 100 O, and a uniform background cancels any charge. Its O are matched to the perfect film's by the least movement, which also names any vacant site, and a distance from the defect is from the nearest of that site and its H. r²SCAN and LAK are meta-GGAs, and HSE06 is a screened hybrid. A shift is a core electron's binding energy, as XPS sees it, less its element's mean in the perfect cell. An initial-state shift has no hole, and is that of the depth of r²SCAN's 1s level, for the metals too. A shift with the hole comes from the cost in total energy of taking an electron from one atom's O 1s, In 3d, Ga 2p or Zn 2p shell and out of the cell, while the valence electrons relax, without spin, and the atoms and the other core electrons are held. That cost less the 1s level's depth is set against its mean over eight O, or two atoms of that metal, drawn at random from the perfect cell, and the difference is added to the initial-state shift. A defect's cell is aligned with the perfect one on the levels of the half of the atoms that lie furthest from the defect. The atoms described are any hydroxyl's O, the nearest metal to any H on metal and, where electrons are trapped, the nearby metal or pair of metals whose spheres gain most s electrons in r²SCAN. Beside an H, those must also match the metals that hold the electrons in our DFT code. If that leaves no O or no metal, the most changed one is added, which is that within 4 Å whose 1s level the defect moves most, up or down. In, Ga and Zn count as bonded to O within 2.65, 2.35 and 2.5 Å, and to H within 2.45, 2.2 and 2.25, and H to O within 1.3.", "film's_making": "The film is modelled by 8 cubic, periodic and stoichiometric cells of 168 atoms, with no surface and no hydrogen of their own. A learned potential cooled each from a melt, at 10 K/ps from 1,900 to 700 K, at no pressure. r²SCAN relaxed the cells to zero pressure, though a cube keeps a shear stress of about 1 GPa, and aged them: it put a vacancy (neutral, and +2) or a proton at each O, or a hydride beside each metal atom, relaxed, undid that and relaxed again, and kept any form that was over 0.04 eV lower with no O–O or metal–metal bond. A wider search can still find lower ones. A sputtered or ALD film isn't made so, and its structure may differ.", "known_errors": "An initial-state shift can have the wrong sign beside a defect: in our first 450 or so defects, r²SCAN's hole added 0.4 to 1.0 eV at a hydroxyl, and took 0.3 to 1.0 eV from a metal with trapped electrons, 0.2 ± 0.1 from a hydride's metal and 0.1 ± 0.2 from an O beside a vacancy. Beside a charged defect that was alone, with no free carriers, the shifts would be roughly 0.2 eV higher for each positive charge and lower for each negative one, which can be 100% of them, and that isn't added. The few drawn atoms leave the zero of the shifts with a hole unsure by about 0.04 eV, or 8% of a shift of 0.5 eV. In five defects' cells, a cutoff of 600 eV or four k-points moved r²SCAN's shifts by at most 0.01 eV, or 2% of their mean size. Between gases, such shifts were within about 5% of those of PySCF with all electrons, though each metal had only two or three gases. No larger cell was tried, and no second code has repeated a film.", "lab_check": "Against hydroxyls' measured O 1s shifts in eight crystalline hydroxides and oxyhydroxides, r²SCAN's were 14% (0.16 eV) off on average, mostly too small, which passes our bar of 25%. LAK's and HSE06's were 12% off. In amorphous InGaZnO₄, ZnGa₂O₄ and ZnAl₂O₄, seven separations of O 1s from a metal's line, less the same in that metal's own oxide, were 92% (0.23 eV) off in r²SCAN, which misses that bar, though the sources themselves scatter by 0.1 to 0.3 eV. The shifts of metal–metal bonds in GaSe and InSe had the right sign and were 33% too small, but are too few for a test. No shift at a vacancy or a hydride was checked.", "series": "XPS shifts: added H atoms in amorphous In–Ga–Zn oxide (In:Ga:Zn = 2:2:1)", "cell": {"name": "cell 2, site 139", "atoms_with_no_defect": "In28 Ga28 Zn14 O98", "side_Å": 12.9, "film's_density_g/cm³": 5.88}, "charge": "−1", "hydrogen_is": "a hydroxyl", "atoms_within_4_Å_of_the_defect_or_described_below,_by_their_numbers_in_this_cell,_xyz_in_Å": "H 168: 0.00 0.00 0.00; O 139: -0.07 0.85 -0.52; O 99: 0.31 -1.10 1.15; Ga 38: 1.47 1.83 0.10; O 131: 0.63 -1.53 -1.71; In 7: -0.59 -0.02 -2.46; In 2: -1.47 -0.70 2.21; O 111: 2.78 0.44 -0.16; In 27: 2.10 -0.25 1.94; O 75: 1.42 1.78 1.93; O 92: -2.72 0.84 1.35; Zn 67: -0.06 -2.98 1.24; O 151: -2.49 -0.97 -1.89; In 15: 2.63 -0.96 -1.74; O 160: -2.09 -2.48 0.83; O 166: 0.99 3.22 -1.03; Ga 41: -2.40 -2.60 -1.07; Ga 32: -2.58 2.56 0.85; O 88: -0.96 3.48 1.34; O 89: -1.43 1.73 -3.23; O 86: -2.12 3.24 -0.84; Ga 34: -1.11 0.57 4.51", "about_this_form": ["Its H is bonded as at charge +1, and metals nearby trap the two further electrons. Except in Ga-rich films with no In, such forms nearly always lie over their site's form at +1 in HSE06, even with the Fermi level at the conduction edge."], "atoms": [{"line": "O 1s of atom 139", "is": "a hydroxyl's O", "neighbours_(and_how_many_O_each_metal_has)": "Ga at 1.93 Å (5 O), In at 2.19 Å (6 O); H at 1.001 Å", "from_the_defect_Å": 1.0, "in_the_perfect_film": "Ga at 1.86 Å (4 O), In at 2.11 Å (5 O), In at 2.16 Å (6 O)", "moved_from_there_Å": 0.32, "initial-state_shift_in_r²SCAN_eV": -0.09, "of_which_the_change_from_the_perfect_film_eV": 0.44, "shift_with_the_hole_eV": {"r²SCAN": 0.51, "LAK": 0.62, "HSE06": 0.5}}, {"line": "In 3d of atom 2", "is": "a metal with a share of the trapped electrons", "neighbours": "O at 2.11, 2.16 and 2.34 Å; nearest metal Ga at 2.65 Å", "from_the_defect_Å": 2.75, "in_the_perfect_film": "O at 2.05, 2.10, 2.11, 2.22 and 2.24 Å; nearest metal Zn at 2.97 Å", "moved_from_there_Å": 1.73, "s_electrons_gained_in_r²SCAN": 0.14, "initial-state_shift_in_r²SCAN_eV": 0.53, "of_which_the_change_from_the_perfect_film_eV": 0.59, "shift_with_the_hole_eV": {"r²SCAN": 0.04, "LAK": 0.04, "HSE06": 0.03}}, {"line": "Ga 2p of atom 34", "is": "a metal with a share of the trapped electrons", "neighbours": "O at 1.87, 1.89 and 1.94 Å; nearest metal In at 2.65 Å", "from_the_defect_Å": 4.68, "in_the_perfect_film": "O at 1.83, 1.86, 1.91 and 1.93 Å; nearest metal In at 3.05 Å", "moved_from_there_Å": 0.42, "s_electrons_gained_in_r²SCAN": 0.09, "initial-state_shift_in_r²SCAN_eV": 0.11, "of_which_the_change_from_the_perfect_film_eV": -0.3, "shift_with_the_hole_eV": {"r²SCAN": -0.41, "LAK": -0.47, "HSE06": -0.42}}], "other_atoms_within_4_Å": {"columns": "the atom (and its neighbours), its distance from the defect in Å, its initial-state shift in r²SCAN, and the change in that from the perfect film, in eV", "rows": ["O 99 (In2Zn) 1.62 -0.51 0.20", "Ga 38 (5 O, was 4 O) 2.35 -0.01 0.06", "O 131 (In3) 2.38 -0.53 0.01", "In 7 (6 O) 2.53 -0.27 -0.02", "O 111 (In2Ga2) 2.82 0.19 0.06", "In 27 (6 O) 2.87 -0.37 -0.56", "O 75 (InGaZn) 2.99 -0.43 -0.19", "O 92 (InGaZn) 3.15 -0.05 -0.37", "Zn 67 (4 O) 3.22 0.16 0.34", "O 151 (In2GaZn) 3.28 0.06 -0.29", "In 15 (4 O) 3.30 0.36 0.07", "O 160 (In2GaZn) 3.35 0.26 0.17", "O 166 (Ga3) 3.52 0.45 0.02", "Ga 41 (4 O, was 5 O) 3.69 0.04 -0.04", "Ga 32 (4 O) 3.73 0.39 -0.15", "O 88 (Ga3) 3.85 0.75 -0.02", "O 89 (In2Ga) 3.93 -0.23 -0.13", "O 86 (Ga3) 3.96 0.41 -0.16"]}, "initial-state_shifts_in_r²SCAN_of_the_cell's_97_O_other_than_a_hydroxyl's": {"mean_change_from_the_perfect_film_of_the_11_within_4_Å_eV": -0.06, "greatest_eV": {"here": 0.75, "at_the_same_sites_in_the_perfect_film": 0.96}, "number_over_+0.8_eV": {"here": 0, "at_the_same_sites_in_the_perfect_film": 1}}, "rough_addition_to_the_shifts_beside_the_defect_if_it_were_alone,_with_no_background_or_free_carriers,_as_a_point_charge_in_the_film's_calculated_static_permittivity_eV": -0.21, "mean_seconds_for_one_hole_on_16_vCPUs,_with_the_last_two_starting_from_r²SCAN's_orbitals": {"the start in PBEsol": 230, "r²SCAN": 384, "LAK": 448, "HSE06": 2631}, "run_times": ["r²SCAN ground state, with core levels and field gradients, in VASP, 2 runs (168 to 169 atoms): 580 to 610 s each on 16 vCPUs (Intel Xeon).", "single points with a core hole in r²SCAN, then LAK, then HSE06, in VASP, 3 runs (169 atoms): 2,250 to 4,880 s each on 16 vCPUs (AMD EPYC, Intel Xeon).", "LAK ground state, with core levels and field gradients, in VASP (169 atoms): 588 s on 16 vCPUs (AMD EPYC).", "HSE06 ground state, with core levels and field gradients, in VASP (169 atoms): 3,850 s on 16 vCPUs (AMD EPYC)."]}